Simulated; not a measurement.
{"formula": "NaBe2InF8", "space_group": "C2/m", "property": "refractive index and optical absorption", "method": {"name": "r²SCAN by independent particles, moved to HSE06's gap, without excitons, local fields, phonons or spin–orbit coupling", "program": "dft", "known_error": "In our tests on 54 crystals with direct gaps over 1.2 eV, it missed the refractive index measured below the gap by 3% on average, while Abbe numbers were about a quarter too high, and absorption near the edge was often only half the measured."}, "notes": ["The onsets rest on HSE06's gap, which is too narrow in such halides, and leave out excitons, which lower a real edge and so take back part of that error. In our tests on five, that gap lay from 1.5 eV under the measured edge of absorption to 0.3 above it.", "The remaining notes are on the crystal's structure and ground state.", "The gap of a halide in r²SCAN is typically 25 to 35% too narrow, by our tests."], "structure": {"cell": {"a": 8.006, "b": 5.399, "c": 7.144, "beta": 90.18}, "sites": [["Na", "2a", 0, 0, 0], ["Be", "4i", 0.3604, 0, 0.2667], ["In", "2c", 0, 0, 0.5], ["F", "4i", 0.2545, 0, 0.4533], ["F", "4i", 0.2622, 0, 0.0932], ["F", "8j", 0.0258, 0.2602, 0.715]], "relaxed_in": "r²SCAN", "starting_structure": "a calculated one from the Alexandria database"}, "values": {"refractive_index_at_long_wavelengths": 1.37, "electronic_permittivity": 1.87, "refractive_index_at_589_nm": 1.37, "refractive_index_at_589_nm_by_polarisation": {"along b": 1.37, "along a": 1.37, "along c": 1.38}, "birefringence_at_long_wavelengths": 0.011, "birefringence_at_589_nm": 0.011, "abbe_number": 100, "onset_of_direct_absorption_at_1_per_μm_eV": 7.42, "onset_above_band_gap_eV": 0.54, "onset_of_direct_absorption_at_10_per_μm_eV": 8.5, "direct_absorption_at_589_nm_per_μm": 0, "efficiency_of_an_ideal_solar_cell_0.5_μm_thick_by_direct_absorption_percent": 0.0}, "ground_state": {"method": "r²SCAN", "program": "dft", "energy_above_hull_meV_per_atom": 36, "magnetic_order": "none"}, "notes_on_the_results": {"notes": ["Every transition is moved up by 1.48 eV, which makes the least direct gap 6.91 eV, as in HSE06. The band gap in HSE06 is 6.88 eV, and without phonons nothing is absorbed between the two.", "The transition across r²SCAN's least direct gap, at Γ, is weak: its Kane energy 2|p|²/m is 0.23 eV, as a mean over polarisations. The first transition at that point whose mean Kane energy is 1 eV or more lies 1.39 eV higher.", "Direct absorption that is under 1 per μm, but can still matter in a thick piece, begins at the least direct gap of 6.91 eV.", "Some polarisation reaches 1 per μm at 6.95 eV, and at 7.60 eV all of them do, a spread of 0.65 eV. The first polarisation lies along b and the last at 31° from c, 90° apart. In between, the strongest absorption falls back to 1.5 per μm, at 7.43 eV.", "Up to 14 eV, the mean ε₂, smoothed by 0.1 eV, has peaks of 0.68 at 9.6 eV and 1.2 at 12.5 eV."]}, "run_times": {"this_property": ["HSE06 single point with band energies (12 atoms, 45 k-points, bands at 5 k-points): 16 s on 16 vCPUs (Intel Xeon).", "r²SCAN single point with independent-particle optics (12 atoms, 120 k-points, 60-point k-mesh for the optics, 76 bands, k·p interpolation between the k-points): 45 s on 4 vCPUs (Intel Xeon).", "r²SCAN single point with independent-particle optics (12 atoms, 120 k-points, 1 k-point for the optics, 23 empty bands): 23 s on 4 vCPUs (Intel Xeon).", "Together these used 8.8 vCPU-minutes."]}}